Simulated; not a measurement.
{"series": "Light impurities in Nb₄N₃, between the sites", "what_changes": "the guest", "about": "These values are gathered from the members' own records, and the series may have further members that aren't given here. A pair of members is compared in the methods that have both. The methods disagree on it if two put it in opposite orders, each by more than any stated margin, and it's otherwise too close to tell if one is within that margin. Signs are counted likewise. A percentage is null where the mean size is within the margin. Agreement between methods doesn't show that they're right.", "quantities": [{"quantity": "the static solution energy from the guest's element, in eV", "methods_and_checks": ["Calculated in VASP, in an ideal crystal, at r²SCAN's structures, which began from learned potentials' searches. The other methods are single points. We found no sound measurement for this sort of guest and host, so these values are unchecked."], "members": [{"member": "H", "note": "The guest's element is taken as H₂ gas.", "r²SCAN": -0.46, "r²SCAN+rVV10": -0.52, "PBEsol": -0.89, "RPBE": -0.41}, {"member": "B", "note": "The guest's element is taken as α-rhombohedral B.", "r²SCAN": -0.73, "r²SCAN+rVV10": -0.75, "PBEsol": -0.97, "RPBE": -0.82}, {"member": "C", "note": "The guest's element is taken as diamond, which is not its standard state.", "r²SCAN": -0.68, "r²SCAN+rVV10": -0.7, "PBEsol": -0.87, "RPBE": -0.7}, {"member": "O", "note": "The guest's element is taken as O₂ gas. In its lowest form the guest has taken a host atom's site, and pushed that atom out. This crystal has empty places, and in the lowest interstitial at least one of its atoms has left its own site, which may take a high barrier. By the quicker settings, the guest in the undisturbed crystal lies about 0.1 eV higher, and would have a higher solution energy, a stronger binding to vacancies and perhaps a lower barrier, by up to that much. Its own record lists a doubt.", "r²SCAN": -2.65, "r²SCAN+rVV10": -2.78, "PBEsol": -2.67, "RPBE": -1.99}, {"member": "F", "note": "The guest's element is taken as F₂ gas. In its lowest form the guest has taken a host atom's site, and pushed that atom out. This crystal has empty places, and in the lowest interstitial at least one of its atoms has left its own site, which may take a high barrier. Its own record lists a doubt.", "r²SCAN": -1.15, "r²SCAN+rVV10": -1.19, "PBEsol": -0.99, "RPBE": -0.66}, {"member": "Cl", "note": "The guest's element is taken as Cl₂ gas.", "r²SCAN": 2.5, "r²SCAN+rVV10": 2.34, "PBEsol": 2.51, "RPBE": 3.09}], "agreement": {"margin": 0.03, "all methods": {"on_each_member's_sign": {"agree": 6, "disagree": 0}, "on_each_pair's_order": {"agree": 12, "disagree": 2, "too_close_to_tell": 1}}, "r²SCAN+rVV10 against r²SCAN": {"on_each_member's_sign": {"agree": 6, "disagree": 0}, "on_each_pair's_order": {"agree": 15, "disagree": 0}, "mean_difference": -0.0717, "mean_absolute_difference_as_percent_of_the_mean_size": 5.3, "mean_absolute_difference_in_changes_between_members_as_percent_of_their_mean_size": 3.8}, "PBEsol against r²SCAN": {"on_each_member's_sign": {"agree": 6, "disagree": 0}, "on_each_pair's_order": {"agree": 13, "disagree": 0, "too_close_to_tell": 2}, "mean_difference": -0.118, "mean_absolute_difference_as_percent_of_the_mean_size": 12.9, "mean_absolute_difference_in_changes_between_members_as_percent_of_their_mean_size": 13.9}, "RPBE against r²SCAN": {"on_each_member's_sign": {"agree": 6, "disagree": 0}, "on_each_pair's_order": {"agree": 13, "disagree": 2}, "mean_difference": 0.28, "mean_absolute_difference_as_percent_of_the_mean_size": 23.3, "mean_absolute_difference_in_changes_between_members_as_percent_of_their_mean_size": 21.6}}}, {"quantity": "the static migration barrier in the easiest direction, in eV", "methods_and_checks": [{"for": ["H"], "about": "Calculated in VASP, in an ideal crystal, at r²SCAN's structures, which began from learned potentials' searches. The other methods are single points. A check against measurements of hydrogen in compounds had too few cases for a verdict."}, {"for": ["B", "C", "O"], "about": "Calculated in VASP, in an ideal crystal, at r²SCAN's structures, which began from learned potentials' searches. The other methods are single points. A check against measurements of B, C, N or O in compounds had too few cases for a verdict."}, {"for": ["F", "Cl"], "about": "Calculated in VASP, in an ideal crystal, at r²SCAN's structures, which began from learned potentials' searches. The other methods are single points. We found no sound measurement for this sort of guest and host, so these values are unchecked."}], "members": [{"member": "H", "note": "Its own record lists a doubt.", "r²SCAN": 3.3, "r²SCAN+rVV10": 3.36, "PBEsol": 3.45, "RPBE": 3.18}, {"member": "B", "note": "Its own record lists a doubt.", "r²SCAN": 4.42, "r²SCAN+rVV10": 4.48, "PBEsol": 4.73, "RPBE": 4.35}, {"member": "C", "note": "Its own record lists a doubt.", "r²SCAN": 4.09, "r²SCAN+rVV10": 4.16, "PBEsol": 4.36, "RPBE": 3.98}, {"member": "O", "note": "In its lowest form the guest has taken a host atom's site, and pushed that atom out. This crystal has empty places, and in the lowest interstitial at least one of its atoms has left its own site, which may take a high barrier. By the quicker settings, the guest in the undisturbed crystal lies about 0.1 eV higher, and would have a higher solution energy, a stronger binding to vacancies and perhaps a lower barrier, by up to that much. Its own record lists a doubt.", "r²SCAN": 3.35, "r²SCAN+rVV10": 3.42, "PBEsol": 3.5, "RPBE": 3.15}, {"member": "F", "note": "In its lowest form the guest has taken a host atom's site, and pushed that atom out. This crystal has empty places, and in the lowest interstitial at least one of its atoms has left its own site, which may take a high barrier. With vacancies in equilibrium, r²SCAN has at most about 10^-3 of the guests as interstitials at 400 °C. Its own record lists a doubt.", "r²SCAN": 3.13, "r²SCAN+rVV10": 3.2, "PBEsol": 3.22, "RPBE": 2.93}, {"member": "Cl", "note": "With vacancies in equilibrium, r²SCAN has at most about 10^-9 of the guests as interstitials at 400 °C. Its own record lists a doubt.", "r²SCAN": 4.12, "r²SCAN+rVV10": 4.19, "PBEsol": 3.9, "RPBE": 3.68}], "agreement": {"margin": 0.03, "all methods": {"on_each_member's_sign": {"agree": 6, "disagree": 0}, "on_each_pair's_order": {"agree": 13, "disagree": 0, "too_close_to_tell": 2}}, "r²SCAN+rVV10 against r²SCAN": {"on_each_member's_sign": {"agree": 6, "disagree": 0}, "on_each_pair's_order": {"agree": 14, "disagree": 0, "too_close_to_tell": 1}, "mean_difference": 0.0667, "mean_absolute_difference_as_percent_of_the_mean_size": 1.8, "mean_absolute_difference_in_changes_between_members_as_percent_of_their_mean_size": 0.8}, "PBEsol against r²SCAN": {"on_each_member's_sign": {"agree": 6, "disagree": 0}, "on_each_pair's_order": {"agree": 14, "disagree": 0, "too_close_to_tell": 1}, "mean_difference": 0.125, "mean_absolute_difference_as_percent_of_the_mean_size": 5.3, "mean_absolute_difference_in_changes_between_members_as_percent_of_their_mean_size": 33.1}, "RPBE against r²SCAN": {"on_each_member's_sign": {"agree": 6, "disagree": 0}, "on_each_pair's_order": {"agree": 13, "disagree": 0, "too_close_to_tell": 2}, "mean_difference": -0.19, "mean_absolute_difference_as_percent_of_the_mean_size": 5.1, "mean_absolute_difference_in_changes_between_members_as_percent_of_their_mean_size": 22.8}}}, {"quantity": "log₁₀ of a lone interstitial's diffusivity in m²/s, in the fastest direction at 400 °C, by transition-state theory with the guest's own vibrations", "methods_and_checks": [{"for": ["H"], "about": "Calculated in VASP, in an ideal crystal, at r²SCAN's structures, which began from learned potentials' searches. The other methods are single points. A check against measurements of hydrogen in compounds had too few cases for a verdict."}, {"for": ["B", "C", "O"], "about": "Calculated in VASP, in an ideal crystal, at r²SCAN's structures, which began from learned potentials' searches. The other methods are single points. A check against measurements of B, C, N or O in compounds had too few cases for a verdict."}, {"for": ["F", "Cl"], "about": "Calculated in VASP, in an ideal crystal, at r²SCAN's structures, which began from learned potentials' searches. The other methods are single points. We found no sound measurement for this sort of guest and host, so these values are unchecked."}], "members": [{"member": "H", "note": "Its own record lists a doubt.", "r²SCAN": -30.6, "r²SCAN+rVV10": -31.0, "PBEsol": -31.8, "RPBE": -29.7}, {"member": "B", "note": "Its own record lists a doubt.", "r²SCAN": -38.2, "r²SCAN+rVV10": -38.7, "PBEsol": -40.5, "RPBE": -37.7}, {"member": "C", "note": "Its own record lists a doubt.", "r²SCAN": -35.8, "r²SCAN+rVV10": -36.3, "PBEsol": -37.8, "RPBE": -34.9}, {"member": "O", "note": "In its lowest form the guest has taken a host atom's site, and pushed that atom out. This crystal has empty places, and in the lowest interstitial at least one of its atoms has left its own site, which may take a high barrier. By the quicker settings, the guest in the undisturbed crystal lies about 0.1 eV higher, and would have a higher solution energy, a stronger binding to vacancies and perhaps a lower barrier, by up to that much. Its own record lists a doubt.", "r²SCAN": -31.5, "r²SCAN+rVV10": -32.0, "PBEsol": -32.5, "RPBE": -29.9}, {"member": "F", "note": "In its lowest form the guest has taken a host atom's site, and pushed that atom out. This crystal has empty places, and in the lowest interstitial at least one of its atoms has left its own site, which may take a high barrier. With vacancies in equilibrium, r²SCAN has at most about 10^-3 of the guests as interstitials at 400 °C. Its own record lists a doubt.", "r²SCAN": -30.0, "r²SCAN+rVV10": -30.4, "PBEsol": -31.1, "RPBE": -28.8}, {"member": "Cl", "note": "With vacancies in equilibrium, r²SCAN has at most about 10^-9 of the guests as interstitials at 400 °C. Its own record lists a doubt.", "r²SCAN": -36.4, "r²SCAN+rVV10": -36.9, "PBEsol": -34.8, "RPBE": -33.1}], "agreement": {"margin": 0.3, "all methods": {"on_each_member's_sign": {"agree": 6, "disagree": 0}, "on_each_pair's_order": {"agree": 13, "disagree": 1, "too_close_to_tell": 1}}, "r²SCAN+rVV10 against r²SCAN": {"on_each_member's_sign": {"agree": 6, "disagree": 0}, "on_each_pair's_order": {"agree": 15, "disagree": 0}, "mean_difference": -0.467, "mean_absolute_difference_as_percent_of_the_mean_size": 1.4, "mean_absolute_difference_in_changes_between_members_as_percent_of_their_mean_size": 1.3}, "PBEsol against r²SCAN": {"on_each_member's_sign": {"agree": 6, "disagree": 0}, "on_each_pair's_order": {"agree": 14, "disagree": 1}, "mean_difference": -1.0, "mean_absolute_difference_as_percent_of_the_mean_size": 4.5, "mean_absolute_difference_in_changes_between_members_as_percent_of_their_mean_size": 36.0}, "RPBE against r²SCAN": {"on_each_member's_sign": {"agree": 6, "disagree": 0}, "on_each_pair's_order": {"agree": 13, "disagree": 1, "too_close_to_tell": 1}, "mean_difference": 1.4, "mean_absolute_difference_as_percent_of_the_mean_size": 4.1, "mean_absolute_difference_in_changes_between_members_as_percent_of_their_mean_size": 26.2}}}]}